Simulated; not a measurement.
{"formula": "Tl2BeF4", "space_group": "Pnma", "property": "large polarons", "method": {"name": "r²SCAN, by Fröhlich's model and Feynman's solution of it, from the band masses, the Born charges and the vibrations at Γ", "program": "dft", "known_error": "In our tests on six simple semiconductors and halides, the electrons' coupling lay within 20% of the value that follows from measurements in five (listed by Devreese, arXiv:cond-mat/0004497) and was half of it in CuCl (whose measured phonon we took from memory), and holes, edges of d or f bands and compounds of Pb, Bi or Po weren't tested."}, "notes": ["Spin–orbit coupling is left out. Where an edge is made of the levels of Tl, other than s levels, it can change that carrier's mass severalfold, and the other values change with the mass.", "Masses are in electron masses, at the polar phonons' energy from each band edge, and α is the Fröhlich coupling. The model leaves out short-range forces, which can trap a carrier whatever its α.", "Here k is in the reciprocal vectors of the cell that is given.", "The remaining notes are on the crystal's structure and ground state.", "Without spin–orbit coupling, the gap in r²SCAN of a halide of Tl or Pb is typically about 10% too narrow.", "With spin–orbit coupling a gap in r²SCAN is usually too narrow, so it needn't be nearer the real one than the gap without."], "structure": {"cell": {"a": 7.705, "b": 5.772, "c": 10.292}, "sites": [["Tl", "4c", 0.0154, 0.25, 0.1895], ["Tl", "4c", 0.3345, 0.25, 0.9085], ["Be", "4c", 0.2576, 0.25, 0.5794], ["F", "4c", 0.2009, 0.25, 0.4335], ["F", "4c", 0.4571, 0.25, 0.5927], ["F", "8d", 0.1789, 0.0295, 0.6429]], "relaxed_in": "r²SCAN", "starting_structure": "a measured one from the Crystallography Open Database"}, "values": {"electron_frohlich_coupling": 5.32, "electron_polaron_binding_meV": 160, "electron_polaron_mass_m_e": 3.1, "hole_frohlich_coupling": null, "hole_polaron_binding_meV": null, "hole_polaron_mass_m_e": null, "mean_longitudinal_polar_phonon_meV": 28}, "ground_state": {"method": "r²SCAN", "program": "dft", "energy_above_hull_meV_per_atom": 0, "magnetic_order": "none"}, "notes_on_the_results": {"notes": ["ε∞ is 3.07 and ε₀ is 23.6, and 1/ε∞ − 1/ε₀, as a mean over directions, is 0.283. The longitudinal polar modes that screen most lie between 21 and 105 meV. One mean stands for them only roughly.", "Electrons, at a point near k = (0.5, 0.38, 0): the conductivity mass is 0.66, and α uses ⟨√m⟩² = 0.65, over 2 bands. Summed over the polar modes, α is 5.32, and with a mean phonon of 28 meV the length √(ħ/2mω) is 14.5 Å. The polaron is bound by 160 meV, and its mass is 3.1. The bands' mixing, which is left out, would make the polaron heavier.", "Holes, at the zone-boundary point k = (0, 0.5, 0.5): the conductivity mass is 6.9, and α uses ⟨√m⟩² = 7.2, over 2 bands. Summed over the polar modes, α is 17.66, and with a mean phonon of 28 meV the length √(ħ/2mω) is 4.4 Å. The polaron is bound by 997 meV, and its mass is 13000. The bands' mixing, which is left out, would make the polaron heavier. The polaron's binding and mass are unsure, since so strongly coupled a carrier may well trap itself and hop, which a large polaron's model doesn't describe. None of these numbers for the holes counts as a value, since in r²SCAN another valley at a point near k = (0.42, 0.2, 0), or a flat stretch of the band, lies within 0.05 eV of their edge, and the model leaves that out."]}, "run_times": {"this_property": ["r²SCAN DFPT Γ-point phonons, permittivity and Born charges with their ground state (28 atoms, 24 k-points, further k-points of its own for the field's response): 56 s on 16 vCPUs (AMD EPYC).", "r²SCAN single point with band energies, 2 runs (28 atoms, 24 k-points): 13 s (bands at 56 k-points) and 20 s (bands at 99 k-points) on 16 vCPUs (AMD EPYC).", "r²SCAN single point with band energies, 3 runs (28 atoms, 24 k-points): from 13 s (bands at 1 k-point) to 17 s (bands at 7 k-points) on 4 vCPUs (AMD EPYC), summing to 47 s.", "Together these used 27 vCPU-minutes."]}}